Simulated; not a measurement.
{"material": "amorphous Ca₀.₉Mg₀.₁O₁ on 4H-SiC", "family": "amorphous insulators on GaN and silicon carbide", "design": {"channel": "4H-SiC", "host": "Ca", "guest": "Mg", "share": 0.1, "nitrogen": 0}, "what": "one periodic stack of partly crystallised Ca₀.₉Mg₀.₁O₁ and 4H-SiC(0001), with two interfaces", "formula": "Ca48Mg5C120H24O65Si120", "method": "Quenched from the melt with the learned potential PET-MAD, and partly relaxed in r²SCAN with the channel's inner planes held. The barriers use this stack's line-up, HSE06 edges for the channel, and dielectric-dependent PBE0 edges for the vibrating glass. The channel is two mirrored halves, whose backs are capped with hydrogen and face each other across a gap.", "check_against_measurements": {"summary": "Barriers for holes were compared with 18 photoemission values from three groups, mostly of simple oxides on GaN. A change of insulator within one group's values was 0.63 eV off, against 1.03 eV for predicting no change, but among the metal oxides alone it was hardly better than predicting no change. Barriers for electrons failed the same check (1.6 eV off, no better than no change), and oxynitrides, the interface's own dipole and the other properties are unchecked.", "properties": {"barrier for holes": {"bar": "missed, with an error in a change of 0.63 eV, where 0.5 was allowed and predicting no change gives 1.03", "least_change_taken_as_resolved": "0.65 eV"}}, "failed": {"barrier for electrons": "an error in a change of 1.63 eV, against a bar of 0.50 and 1.60 for predicting no change"}}, "known_limit": "Against 12 measured cases on GaN and SiC, ten of this method's conduction edges were within about 0.8 eV, as often high as low. MgO's was about 3 eV too low, and that of an oxide of Al and Ti 1.5 eV too high. So a change in the barrier for electrons between insulators was no better than predicting none.", "caveats": ["By our own rule, a cell is partly crystallised if its cations' strongest Bragg peak is over half a perfect crystal's. Glassy ones have 0.15 to 0.4 of it, and some lie between.", "The hybrid's gaps of these glasses can miss those of real films by about 2 eV either way. Silica's is 9.9 eV against a measured 8.9 (Afanas'ev and Stesmans, 2000), and MgO's barriers on GaN are 2.3 eV for holes and 0.1 for electrons, against a measured 1.2 and 2.8 (Supardan and colleagues, 2019)."], "quench_ps": 13.8, "partly_crystallised": true, "strongest_bragg_peak_of_the_cations": 0.523, "barriers_ev": {"electrons": -0.552, "holes": 2.229}, "r2scan_gap_at_one_k_point_ev": 1.526, "largest_force_left_ev_angstrom": 0.022, "structure_from_learned_potential": {"lattice_angstrom": [[9.228, 5.328, 0.0], [-9.228, 5.328, 0.0], [0.0, 0.0, 56.075]], "sites_fractional": [["Si", 0.9997, 0.5082, 0.4891], ["Si", 0.1773, 0.845, 0.4893], ["Si", 0.9945, 0.9942, 0.4899], ["Si", 0.1664, 0.3375, 0.4902], ["Si", 0.3343, 0.6695, 0.4818], ["Si", 0.3337, 0.1747, 0.4903], ["Si", 0.5121, 0.5084, 0.4898], ["Si", 0.6627, 0.8388, 0.4891], ["Si", 0.5, 0.0074, 0.4887], ["Si", 0.6682, 0.332, 0.4892], ["Si", 0.835, 0.6699, 0.4895], ["Si", 0.8427, 0.1731, 0.4901], ["C", 0.1687, 0.6729, 0.4772], ["C", 0.3368, 0.0102, 0.4772], ["C", 0.1637, 0.1685, 0.4788], ["C", 0.3379, 0.5023, 0.4783], ["C", 0.4983, 0.8388, 0.4766], ["C", 0.5022, 0.3375, 0.478], ["C", 0.6707, 0.675, 0.4776], ["C", 0.8329, 0.0023, 0.4779], ["C", 0.6714, 0.1675, 0.4777], ["C", 0.8323, 0.5023, 0.4775], ["C", 0.0046, 0.8341, 0.4779], ["C", 0.0042, 0.3418, 0.4779], ["Si", 0.166, 0.6677, 0.4432], ["Si", 0.3337, 0.0026, 0.4439], ["Si", 0.1655, 0.1664, 0.4447], ["Si", 0.334, 0.4991, 0.4436], ["Si", 0.5006, 0.8351, 0.443], ["Si", 0.5005, 0.3338, 0.4444], ["Si", 0.668, 0.6681, 0.4441], ["Si", 0.8335, 0.0005, 0.4443], ["Si", 0.6678, 0.167, 0.4442], ["Si", 0.8325, 0.5, 0.4441], ["Si", 0.0007, 0.8337, 0.4443], ["Si", 1.0, 0.3341, 0.4443], ["C", 0.1667, 0.5, 0.4327], ["C", 0.3333, 0.8333, 0.4327], ["C", 0.1667, 1.0, 0.4327], ["C", 0.3333, 0.3333, 0.4327], ["C", 0.5, 0.6667, 0.4327], ["C", 0.5, 0.1667, 0.4327], ["C", 0.6667, 0.5, 0.4327], ["C", 0.8333, 0.8333, 0.4327], ["C", 0.6667, 1.0, 0.4327], ["C", 0.8333, 0.3333, 0.4327], ["C", 0.0, 0.6667, 0.4327], ["C", 0.0, 0.1667, 0.4327], ["Si", 0.1667, 0.5, 0.3989], ["Si", 0.3333, 0.8333, 0.3989], ["Si", 0.1667, 1.0, 0.3989], ["Si", 0.3333, 0.3333, 0.3989], ["Si", 0.5, 0.6667, 0.3989], ["Si", 0.5, 0.1667, 0.3989], ["Si", 0.6667, 0.5, 0.3989], ["Si", 0.8333, 0.8333, 0.3989], ["Si", 0.6667, 1.0, 0.3989], ["Si", 0.8333, 0.3333, 0.3989], ["Si", 0.0, 0.6667, 0.3989], ["Si", 0.0, 0.1667, 0.3989], ["C", 0.1667, 0.6667, 0.3877], ["C", 0.3333, 0.0, 0.3877], ["C", 0.1667, 0.1667, 0.3877], ["C", 0.3333, 0.5, 0.3877], ["C", 0.5, 0.8333, 0.3877], ["C", 0.5, 0.3333, 0.3877], ["C", 0.6667, 0.6667, 0.3877], ["C", 0.8333, 0.0, 0.3877], ["C", 0.6667, 0.1667, 0.3877], ["C", 0.8333, 0.5, 0.3877], ["C", 0.0, 0.8333, 0.3877], ["C", 0.0, 0.3333, 0.3877], ["Si", 0.1667, 0.6667, 0.354], ["Si", 0.3333, 0.0, 0.354], ["Si", 0.1667, 0.1667, 0.354], ["Si", 0.3333, 0.5, 0.354], ["Si", 0.5, 0.8333, 0.354], ["Si", 0.5, 0.3333, 0.354], ["Si", 0.6667, 0.6667, 0.354], ["Si", 0.8333, 0.0, 0.354], ["Si", 0.6667, 0.1667, 0.354], ["Si", 0.8333, 0.5, 0.354], ["Si", 0.0, 0.8333, 0.354], ["Si", 0.0, 0.3333, 0.354], ["C", 1.0, 0.5, 0.3429], ["C", 0.1667, 0.8333, 0.3429], ["C", 0.0, 0.0, 0.3429], ["C", 0.1667, 0.3333, 0.3429], ["C", 0.3333, 0.6667, 0.3429], ["C", 0.3333, 0.1667, 0.3429], ["C", 0.5, 0.5, 0.3429], ["C", 0.6667, 0.8333, 0.3429], ["C", 0.5, 1.0, 0.3429], ["C", 0.6667, 0.3333, 0.3429], ["C", 0.8333, 0.6667, 0.3429], ["C", 0.8333, 0.1667, 0.3429], ["Si", 1.0, 0.5, 0.3091], ["Si", 0.1667, 0.8333, 0.3091], ["Si", 0.0, 0.0, 0.3091], ["Si", 0.1667, 0.3333, 0.3091], ["Si", 0.3333, 0.6667, 0.3091], ["Si", 0.3333, 0.1667, 0.3091], ["Si", 0.5, 0.5, 0.3091], ["Si", 0.6667, 0.8333, 0.3091], ["Si", 0.5, 1.0, 0.3091], ["Si", 0.6667, 0.3333, 0.3091], ["Si", 0.8333, 0.6667, 0.3091], ["Si", 0.8333, 0.1667, 0.3091], ["C", 0.1667, 0.6667, 0.2979], ["C", 0.3333, 0.0, 0.2979], ["C", 0.1667, 0.1667, 0.2979], ["C", 0.3333, 0.5, 0.2979], ["C", 0.5, 0.8333, 0.2979], ["C", 0.5, 0.3333, 0.2979], ["C", 0.6667, 0.6667, 0.2979], ["C", 0.8333, 0.0, 0.2979], ["C", 0.6667, 0.1667, 0.2979], ["C", 0.8333, 0.5, 0.2979], ["C", 0.0, 0.8333, 0.2979], ["C", 0.0, 0.3333, 0.2979], ["H", 0.1667, 0.6667, 0.2788], ["H", 0.3333, 0.0, 0.2788], ["H", 0.1667, 0.1667, 0.2788], ["H", 0.3333, 0.5, 0.2788], ["H", 0.5, 0.8333, 0.2788], ["H", 0.5, 0.3333, 0.2788], ["H", 0.6667, 0.6667, 0.2788], ["H", 0.8333, 0.0, 0.2788], ["H", 0.6667, 0.1667, 0.2788], ["H", 0.8333, 0.5, 0.2788], ["H", 0.0, 0.8333, 0.2788], ["H", 0.0, 0.3333, 0.2788], ["Si", 0.9929, 0.495, 0.9995], ["Si", 0.1657, 0.8257, 0.9987], ["Si", 0.0015, 0.0043, 0.9978], ["Si", 0.1675, 0.3351, 0.0], ["Si", 0.3321, 0.665, 0.9996], ["Si", 0.332, 0.1663, 0.9984], ["Si", 0.5, 0.5014, 0.9989], ["Si", 0.6611, 0.8382, 0.9982], ["Si", 0.4992, 0.0023, 0.9993], ["Si", 0.6658, 0.3377, 0.9992], ["Si", 0.8341, 0.6709, 0.9988], ["Si", 0.8307, 0.1673, 0.0075], ["C", 0.1625, 0.6602, 0.0112], ["C", 0.3312, 0.9993, 0.0104], ["C", 0.1663, 0.1675, 0.0106], ["C", 0.3335, 0.4996, 0.0112], ["C", 0.4975, 0.8353, 0.0111], ["C", 0.498, 0.3333, 0.0106], ["C", 0.666, 0.6714, 0.0101], ["C", 0.8323, 0.9997, 0.0107], ["C", 0.6651, 0.17, 0.0117], ["C", 0.8315, 0.5025, 0.0111], ["C", 0.0014, 0.8369, 0.01], ["C", 0.9996, 0.3331, 0.012], ["Si", 0.1659, 0.6659, 0.0445], ["Si", 0.3324, 0.9995, 0.0442], ["Si", 0.1673, 0.1665, 0.0444], ["Si", 0.3339, 0.4999, 0.0447], ["Si", 0.4991, 0.8331, 0.0445], ["Si", 0.4994, 0.3336, 0.0443], ["Si", 0.6662, 0.6673, 0.0441], ["Si", 0.8333, 0.9985, 0.0452], ["Si", 0.6654, 0.1673, 0.0456], ["Si", 0.8331, 0.5013, 0.0446], ["Si", 0.0008, 0.8343, 0.044], ["Si", 0.001, 0.3344, 0.0458], ["C", 0.1667, 0.5, 0.056], ["C", 0.3333, 0.8333, 0.056], ["C", 0.1667, 1.0, 0.056], ["C", 0.3333, 0.3333, 0.056], ["C", 0.5, 0.6667, 0.056], ["C", 0.5, 0.1667, 0.056], ["C", 0.6667, 0.5, 0.056], ["C", 0.8333, 0.8333, 0.056], ["C", 0.6667, 1.0, 0.056], ["C", 0.8333, 0.3333, 0.056], ["C", 0.0, 0.6667, 0.056], ["C", 0.0, 0.1667, 0.056], ["Si", 0.1667, 0.5, 0.0898], ["Si", 0.3333, 0.8333, 0.0898], ["Si", 0.1667, 1.0, 0.0898], ["Si", 0.3333, 0.3333, 0.0898], ["Si", 0.5, 0.6667, 0.0898], ["Si", 0.5, 0.1667, 0.0898], ["Si", 0.6667, 0.5, 0.0898], ["Si", 0.8333, 0.8333, 0.0898], ["Si", 0.6667, 1.0, 0.0898], ["Si", 0.8333, 0.3333, 0.0898], ["Si", 0.0, 0.6667, 0.0898], ["Si", 0.0, 0.1667, 0.0898], ["C", 0.1667, 0.6667, 0.101], ["C", 0.3333, 0.0, 0.101], ["C", 0.1667, 0.1667, 0.101], ["C", 0.3333, 0.5, 0.101], ["C", 0.5, 0.8333, 0.101], ["C", 0.5, 0.3333, 0.101], ["C", 0.6667, 0.6667, 0.101], ["C", 0.8333, 0.0, 0.101], ["C", 0.6667, 0.1667, 0.101], ["C", 0.8333, 0.5, 0.101], ["C", 0.0, 0.8333, 0.101], ["C", 0.0, 0.3333, 0.101], ["Si", 0.1667, 0.6667, 0.1347], ["Si", 0.3333, 0.0, 0.1347], ["Si", 0.1667, 0.1667, 0.1347], ["Si", 0.3333, 0.5, 0.1347], ["Si", 0.5, 0.8333, 0.1347], ["Si", 0.5, 0.3333, 0.1347], ["Si", 0.6667, 0.6667, 0.1347], ["Si", 0.8333, 0.0, 0.1347], ["Si", 0.6667, 0.1667, 0.1347], ["Si", 0.8333, 0.5, 0.1347], ["Si", 0.0, 0.8333, 0.1347], ["Si", 0.0, 0.3333, 0.1347], ["C", 1.0, 0.5, 0.1458], ["C", 0.1667, 0.8333, 0.1458], ["C", 0.0, 0.0, 0.1458], ["C", 0.1667, 0.3333, 0.1458], ["C", 0.3333, 0.6667, 0.1458], ["C", 0.3333, 0.1667, 0.1458], ["C", 0.5, 0.5, 0.1458], ["C", 0.6667, 0.8333, 0.1458], ["C", 0.5, 1.0, 0.1458], ["C", 0.6667, 0.3333, 0.1458], ["C", 0.8333, 0.6667, 0.1458], ["C", 0.8333, 0.1667, 0.1458], ["Si", 1.0, 0.5, 0.1796], ["Si", 0.1667, 0.8333, 0.1796], ["Si", 0.0, 0.0, 0.1796], ["Si", 0.1667, 0.3333, 0.1796], ["Si", 0.3333, 0.6667, 0.1796], ["Si", 0.3333, 0.1667, 0.1796], ["Si", 0.5, 0.5, 0.1796], ["Si", 0.6667, 0.8333, 0.1796], ["Si", 0.5, 1.0, 0.1796], ["Si", 0.6667, 0.3333, 0.1796], ["Si", 0.8333, 0.6667, 0.1796], ["Si", 0.8333, 0.1667, 0.1796], ["C", 0.1667, 0.6667, 0.1909], ["C", 0.3333, 0.0, 0.1909], ["C", 0.1667, 0.1667, 0.1909], ["C", 0.3333, 0.5, 0.1909], ["C", 0.5, 0.8333, 0.1909], ["C", 0.5, 0.3333, 0.1909], ["C", 0.6667, 0.6667, 0.1909], ["C", 0.8333, 0.0, 0.1909], ["C", 0.6667, 0.1667, 0.1909], ["C", 0.8333, 0.5, 0.1909], ["C", 0.0, 0.8333, 0.1909], ["C", 0.0, 0.3333, 0.1909], ["H", 0.1667, 0.6667, 0.2099], ["H", 0.3333, 0.0, 0.2099], ["H", 0.1667, 0.1667, 0.2099], ["H", 0.3333, 0.5, 0.2099], ["H", 0.5, 0.8333, 0.2099], ["H", 0.5, 0.3333, 0.2099], ["H", 0.6667, 0.6667, 0.2099], ["H", 0.8333, 0.0, 0.2099], ["H", 0.6667, 0.1667, 0.2099], ["H", 0.8333, 0.5, 0.2099], ["H", 0.0, 0.8333, 0.2099], ["H", 0.0, 0.3333, 0.2099], ["Ca", 0.2192, 0.4542, 0.8949], ["Ca", 0.7054, 0.8186, 0.6859], ["O", 0.166, 0.6812, 0.7102], ["O", 0.0106, 0.5397, 0.5173], ["O", 0.3289, 0.1809, 0.5195], ["O", 0.5108, 0.6961, 0.5682], ["Ca", 0.9474, 0.8832, 0.5914], ["O", 0.6608, 0.8578, 0.9695], ["O", 0.6099, 0.924, 0.7098], ["O", 0.6794, 0.1686, 0.7745], ["O", 0.7391, 0.805, 0.617], ["O", 0.0075, 0.6095, 0.9178], ["Ca", 0.5136, 0.343, 0.6436], ["Ca", 0.1527, 0.5661, 0.9454], ["Ca", 0.1535, 0.9581, 0.9474], ["O", 0.8828, 0.4268, 0.8027], ["O", 0.0686, 0.81, 0.6174], ["Ca", 0.2849, 0.904, 0.5917], ["Ca", 0.3637, 0.3855, 0.5427], ["Ca", 0.0509, 0.4474, 0.7014], ["O", 0.3324, 0.6583, 0.9157], ["Ca", 0.8191, 0.0188, 0.6399], ["O", 0.6684, 0.3159, 0.5177], ["Ca", 0.5157, 0.1771, 0.9439], ["O", 0.8272, 0.3452, 0.5685], ["O", 0.0552, 0.4562, 0.6161], ["Ca", 0.9482, 0.1979, 0.9531], ["Ca", 0.4232, 0.7955, 0.5404], ["Ca", 0.0392, 0.4137, 0.5437], ["O", 0.5176, 0.0235, 0.971], ["Ca", 0.5039, 0.6958, 0.6391], ["O", 0.9584, 0.5856, 0.6625], ["Ca", 0.0316, 0.7303, 0.542], ["Ca", 0.1816, 0.3872, 0.6417], ["O", 0.9988, 0.0204, 0.9689], ["O", 0.6159, 0.9237, 0.6594], ["O", 0.3027, 0.5906, 0.6638], ["Mg", 0.2959, 0.0732, 0.9], ["O", 0.9715, 0.4604, 0.9711], ["Ca", 0.1765, 0.6899, 0.641], ["O", 0.8336, 0.6712, 0.9698], ["O", 0.4899, 0.0032, 0.5176], ["O", 0.0469, 0.3444, 0.9223], ["O", 0.6147, 0.2145, 0.6586], ["Ca", 0.2089, 0.0163, 0.6447], ["O", 0.4811, 0.0033, 0.5654], ["O", 0.2675, 0.8854, 0.6662], ["O", 0.1601, 0.6593, 0.5674], ["O", 0.2678, 0.2473, 0.6595], ["O", 0.1864, 0.3485, 0.7059], ["Ca", 0.3074, 0.2462, 0.5925], ["Ca", 0.9466, 0.567, 0.5933], ["O", 0.1836, 0.0183, 0.5671], ["Ca", 0.6056, 0.4173, 0.8959], ["O", 0.1745, 0.3495, 0.5192], ["O", 0.5298, 0.5182, 0.5184], ["Ca", 0.843, 0.3667, 0.643], ["Ca", 0.0601, 0.767, 0.6885], ["Ca", 0.713, 0.1411, 0.6868], ["O", 0.3989, 0.1266, 0.6171], ["Mg", 0.9341, 0.4153, 0.9026], ["Ca", 0.059, 0.124, 0.5457], ["Ca", 0.6836, 0.1489, 0.5406], ["O", 0.8689, 0.1869, 0.5189], ["Ca", 0.2443, 0.7918, 0.8975], ["Ca", 0.8315, 0.6827, 0.6437], ["O", 0.1557, 0.3377, 0.9711], ["Ca", 0.0724, 0.1541, 0.685], ["Ca", 0.3246, 0.3465, 0.9474], ["O", 0.5109, 0.3635, 0.5711], ["Ca", 0.3805, 0.456, 0.6855], ["Ca", 0.6697, 0.2483, 0.8099], ["O", 0.6647, 0.3335, 0.9706], ["O", 0.9395, 0.9095, 0.6709], ["Ca", 0.7591, 0.8041, 0.5425], ["O", 0.6286, 0.8389, 0.5173], ["O", 0.7253, 0.4663, 0.6181], ["O", 0.0941, 0.9234, 0.9073], ["O", 0.6072, 0.6014, 0.6668], ["O", 0.3368, 0.6623, 0.971], ["O", 0.8309, 0.6672, 0.5184], ["Ca", 0.7008, 0.4757, 0.5437], ["O", 0.1667, 0.8046, 0.9703], ["O", 0.387, 0.2799, 0.9122], ["Ca", 0.6087, 0.1303, 0.8787], ["O", 0.4007, 0.8096, 0.6158], ["Mg", 0.5299, 0.0296, 0.6386], ["O", 0.206, 0.8585, 0.518], ["O", 0.9701, 0.964, 0.5183], ["O", 0.0599, 0.4801, 0.8739], ["O", 0.5009, 0.5015, 0.9698], ["Ca", 0.8247, 0.4986, 0.9462], ["Ca", 0.6876, 0.0649, 0.7416], ["O", 0.3902, 0.4672, 0.6159], ["O", 0.1632, 0.3296, 0.5714], ["Ca", 0.8659, 0.3697, 0.7639], ["Mg", 0.9336, 0.7355, 0.9086], ["O", 0.8386, 0.6784, 0.5698], ["O", 0.938, 0.2299, 0.6636], ["O", 0.3803, 0.0083, 0.8757], ["O", 0.3283, 0.1668, 0.9689], ["O", 0.8344, 0.2707, 0.7235], ["Ca", 0.6131, 0.5784, 0.5934], ["Ca", 0.4489, 0.8438, 0.946], ["Mg", 0.3381, 0.0345, 0.5394], ["Ca", 0.6129, 0.2448, 0.5931], ["Ca", 0.6163, 0.907, 0.5907], ["Ca", 0.6677, 0.6881, 0.9492], ["O", 0.3612, 0.9742, 0.9255], ["O", 0.705, 0.2936, 0.8505], ["Ca", 0.2847, 0.5719, 0.5901], ["Ca", 0.3754, 0.7982, 0.6907], ["Ca", 0.9289, 0.4561, 0.8417], ["O", 0.8576, 0.0163, 0.5713], ["Ca", 0.9282, 0.2415, 0.5909], ["O", 0.7318, 0.6175, 0.9157], ["O", 0.7195, 0.1224, 0.6146], ["O", 0.7162, 0.3053, 0.9106]]}, "structure_after_r2scan": {"lattice_angstrom": [[9.228, 5.328, 0.0], [-9.228, 5.328, 0.0], [0.0, 0.0, 56.075]], "sites_fractional": [["Si", 0.998, 0.501, 0.4889], ["Si", 0.1715, 0.8383, 0.4888], ["Si", 0.9912, 0.9899, 0.4893], ["Si", 0.1651, 0.3323, 0.4899], ["Si", 0.3314, 0.6645, 0.4813], ["Si", 0.3296, 0.169, 0.4905], ["Si", 0.5099, 0.5034, 0.4897], ["Si", 0.6614, 0.8344, 0.4891], ["Si", 0.495, 0.0004, 0.4887], ["Si", 0.6657, 0.3258, 0.489], ["Si", 0.834, 0.6645, 0.4892], ["Si", 0.8398, 0.1676, 0.4896], ["C", 0.1657, 0.6676, 0.4771], ["C", 0.3332, 0.005, 0.4774], ["C", 0.1614, 0.1639, 0.4787], ["C", 0.3362, 0.4983, 0.4783], ["C", 0.4965, 0.834, 0.4768], ["C", 0.4995, 0.3323, 0.4783], ["C", 0.6693, 0.6707, 0.4778], ["C", 0.8302, 0.998, 0.4776], ["C", 0.6677, 0.1616, 0.4777], ["C", 0.8306, 0.4968, 0.4776], ["C", 0.0013, 0.8299, 0.4776], ["C", 0.0026, 0.3364, 0.4778], ["Si", 0.1656, 0.6669, 0.443], ["Si", 0.3333, 0.0021, 0.444], ["Si", 0.165, 0.1655, 0.4446], ["Si", 0.3339, 0.4987, 0.4434], ["Si", 0.5003, 0.8344, 0.4429], ["Si", 0.5001, 0.3329, 0.4445], ["Si", 0.668, 0.6675, 0.4442], ["Si", 0.8329, 0.9995, 0.4442], ["Si", 0.6669, 0.1658, 0.4442], ["Si", 0.8323, 0.4989, 0.4441], ["Si", 0.0003, 0.833, 0.4441], ["Si", 0.9997, 0.3331, 0.4442], ["C", 0.1667, 0.5, 0.4327], ["C", 0.3333, 0.8333, 0.4327], ["C", 0.1667, 1.0, 0.4327], ["C", 0.3333, 0.3333, 0.4327], ["C", 0.5, 0.6667, 0.4327], ["C", 0.5, 0.1667, 0.4327], ["C", 0.6667, 0.5, 0.4327], ["C", 0.8333, 0.8333, 0.4327], ["C", 0.6667, 1.0, 0.4327], ["C", 0.8333, 0.3333, 0.4327], ["C", 0.0, 0.6667, 0.4327], ["C", 0.0, 0.1667, 0.4327], ["Si", 0.1667, 0.5, 0.3989], ["Si", 0.3333, 0.8333, 0.3989], ["Si", 0.1667, 1.0, 0.3989], ["Si", 0.3333, 0.3333, 0.3989], ["Si", 0.5, 0.6667, 0.3989], ["Si", 0.5, 0.1667, 0.3989], ["Si", 0.6667, 0.5, 0.3989], ["Si", 0.8333, 0.8333, 0.3989], ["Si", 0.6667, 1.0, 0.3989], ["Si", 0.8333, 0.3333, 0.3989], ["Si", 0.0, 0.6667, 0.3989], ["Si", 0.0, 0.1667, 0.3989], ["C", 0.1667, 0.6667, 0.3877], ["C", 0.3333, 0.0, 0.3877], ["C", 0.1667, 0.1667, 0.3877], ["C", 0.3333, 0.5, 0.3877], ["C", 0.5, 0.8333, 0.3877], ["C", 0.5, 0.3333, 0.3877], ["C", 0.6667, 0.6667, 0.3877], ["C", 0.8333, 0.0, 0.3877], ["C", 0.6667, 0.1667, 0.3877], ["C", 0.8333, 0.5, 0.3877], ["C", 0.0, 0.8333, 0.3877], ["C", 0.0, 0.3333, 0.3877], ["Si", 0.1667, 0.6667, 0.354], ["Si", 0.3333, 0.0, 0.354], ["Si", 0.1667, 0.1667, 0.354], ["Si", 0.3333, 0.5, 0.354], ["Si", 0.5, 0.8333, 0.354], ["Si", 0.5, 0.3333, 0.354], ["Si", 0.6667, 0.6667, 0.354], ["Si", 0.8333, 0.0, 0.354], ["Si", 0.6667, 0.1667, 0.354], ["Si", 0.8333, 0.5, 0.354], ["Si", 0.0, 0.8333, 0.354], ["Si", 0.0, 0.3333, 0.354], ["C", 1.0, 0.5, 0.3429], ["C", 0.1667, 0.8333, 0.3429], ["C", 0.0, 0.0, 0.3429], ["C", 0.1667, 0.3333, 0.3429], ["C", 0.3333, 0.6667, 0.3429], ["C", 0.3333, 0.1667, 0.3429], ["C", 0.5, 0.5, 0.3429], ["C", 0.6667, 0.8333, 0.3429], ["C", 0.5, 1.0, 0.3429], ["C", 0.6667, 0.3333, 0.3429], ["C", 0.8333, 0.6667, 0.3429], ["C", 0.8333, 0.1667, 0.3429], ["Si", 1.0, 0.5, 0.3091], ["Si", 0.1667, 0.8333, 0.3091], ["Si", 0.0, 0.0, 0.3091], ["Si", 0.1667, 0.3333, 0.3091], ["Si", 0.3333, 0.6667, 0.3091], ["Si", 0.3333, 0.1667, 0.3091], ["Si", 0.5, 0.5, 0.3091], ["Si", 0.6667, 0.8333, 0.3091], ["Si", 0.5, 1.0, 0.3091], ["Si", 0.6667, 0.3333, 0.3091], ["Si", 0.8333, 0.6667, 0.3091], ["Si", 0.8333, 0.1667, 0.3091], ["C", 0.1667, 0.6667, 0.2979], ["C", 0.3333, 0.0, 0.2979], ["C", 0.1667, 0.1667, 0.2979], ["C", 0.3333, 0.5, 0.2979], ["C", 0.5, 0.8333, 0.2979], ["C", 0.5, 0.3333, 0.2979], ["C", 0.6667, 0.6667, 0.2979], ["C", 0.8333, 0.0, 0.2979], ["C", 0.6667, 0.1667, 0.2979], ["C", 0.8333, 0.5, 0.2979], ["C", 0.0, 0.8333, 0.2979], ["C", 0.0, 0.3333, 0.2979], ["H", 0.1667, 0.6667, 0.2788], ["H", 0.3333, 0.0, 0.2788], ["H", 0.1667, 0.1667, 0.2788], ["H", 0.3333, 0.5, 0.2788], ["H", 0.5, 0.8333, 0.2788], ["H", 0.5, 0.3333, 0.2788], ["H", 0.6667, 0.6667, 0.2788], ["H", 0.8333, 0.0, 0.2788], ["H", 0.6667, 0.1667, 0.2788], ["H", 0.8333, 0.5, 0.2788], ["H", 0.0, 0.8333, 0.2788], ["H", 0.0, 0.3333, 0.2788], ["Si", 0.9951, 0.4945, 0.9999], ["Si", 0.1672, 0.8251, 0.9989], ["Si", 0.0032, 0.0036, 0.9982], ["Si", 0.1699, 0.335, 0.0006], ["Si", 0.3338, 0.6646, 0.0001], ["Si", 0.333, 0.1649, 0.9989], ["Si", 0.5008, 0.4999, 0.9991], ["Si", 0.6627, 0.837, 0.9984], ["Si", 0.5009, 0.0013, 1.0], ["Si", 0.6676, 0.3369, 0.9994], ["Si", 0.836, 0.6701, 0.9989], ["Si", 0.8311, 0.1663, 0.0082], ["C", 0.1642, 0.66, 0.0112], ["C", 0.3323, 0.9982, 0.0105], ["C", 0.1678, 0.1669, 0.0108], ["C", 0.3354, 0.4997, 0.0115], ["C", 0.4993, 0.8345, 0.0112], ["C", 0.4995, 0.3323, 0.0106], ["C", 0.6674, 0.6701, 0.0099], ["C", 0.8334, 0.9991, 0.0106], ["C", 0.6659, 0.1694, 0.0119], ["C", 0.8332, 0.502, 0.011], ["C", 0.0026, 0.836, 0.01], ["C", 0.0007, 0.3321, 0.0121], ["Si", 0.1659, 0.6657, 0.0446], ["Si", 0.3324, 0.9991, 0.0443], ["Si", 0.1676, 0.1663, 0.0445], ["Si", 0.3343, 0.4998, 0.0448], ["Si", 0.4992, 0.8327, 0.0446], ["Si", 0.4997, 0.3334, 0.0444], ["Si", 0.6662, 0.667, 0.0441], ["Si", 0.8334, 0.9986, 0.0454], ["Si", 0.6655, 0.1673, 0.0458], ["Si", 0.8333, 0.5013, 0.0446], ["Si", 0.0011, 0.8342, 0.044], ["Si", 0.001, 0.334, 0.046], ["C", 0.1667, 0.5, 0.056], ["C", 0.3333, 0.8333, 0.056], ["C", 0.1667, 1.0, 0.056], ["C", 0.3333, 0.3333, 0.056], ["C", 0.5, 0.6667, 0.056], ["C", 0.5, 0.1667, 0.056], ["C", 0.6667, 0.5, 0.056], ["C", 0.8333, 0.8333, 0.056], ["C", 0.6667, 1.0, 0.056], ["C", 0.8333, 0.3333, 0.056], ["C", 0.0, 0.6667, 0.056], ["C", 0.0, 0.1667, 0.056], ["Si", 0.1667, 0.5, 0.0898], ["Si", 0.3333, 0.8333, 0.0898], ["Si", 0.1667, 1.0, 0.0898], ["Si", 0.3333, 0.3333, 0.0898], ["Si", 0.5, 0.6667, 0.0898], ["Si", 0.5, 0.1667, 0.0898], ["Si", 0.6667, 0.5, 0.0898], ["Si", 0.8333, 0.8333, 0.0898], ["Si", 0.6667, 1.0, 0.0898], ["Si", 0.8333, 0.3333, 0.0898], ["Si", 0.0, 0.6667, 0.0898], ["Si", 0.0, 0.1667, 0.0898], ["C", 0.1667, 0.6667, 0.101], ["C", 0.3333, 0.0, 0.101], ["C", 0.1667, 0.1667, 0.101], ["C", 0.3333, 0.5, 0.101], ["C", 0.5, 0.8333, 0.101], ["C", 0.5, 0.3333, 0.101], ["C", 0.6667, 0.6667, 0.101], ["C", 0.8333, 0.0, 0.101], ["C", 0.6667, 0.1667, 0.101], ["C", 0.8333, 0.5, 0.101], ["C", 0.0, 0.8333, 0.101], ["C", 0.0, 0.3333, 0.101], ["Si", 0.1667, 0.6667, 0.1347], ["Si", 0.3333, 0.0, 0.1347], ["Si", 0.1667, 0.1667, 0.1347], ["Si", 0.3333, 0.5, 0.1347], ["Si", 0.5, 0.8333, 0.1347], ["Si", 0.5, 0.3333, 0.1347], ["Si", 0.6667, 0.6667, 0.1347], ["Si", 0.8333, 0.0, 0.1347], ["Si", 0.6667, 0.1667, 0.1347], ["Si", 0.8333, 0.5, 0.1347], ["Si", 0.0, 0.8333, 0.1347], ["Si", 0.0, 0.3333, 0.1347], ["C", 1.0, 0.5, 0.1458], ["C", 0.1667, 0.8333, 0.1458], ["C", 0.0, 0.0, 0.1458], ["C", 0.1667, 0.3333, 0.1458], ["C", 0.3333, 0.6667, 0.1458], ["C", 0.3333, 0.1667, 0.1458], ["C", 0.5, 0.5, 0.1458], ["C", 0.6667, 0.8333, 0.1458], ["C", 0.5, 1.0, 0.1458], ["C", 0.6667, 0.3333, 0.1458], ["C", 0.8333, 0.6667, 0.1458], ["C", 0.8333, 0.1667, 0.1458], ["Si", 1.0, 0.5, 0.1796], ["Si", 0.1667, 0.8333, 0.1796], ["Si", 0.0, 0.0, 0.1796], ["Si", 0.1667, 0.3333, 0.1796], ["Si", 0.3333, 0.6667, 0.1796], ["Si", 0.3333, 0.1667, 0.1796], ["Si", 0.5, 0.5, 0.1796], ["Si", 0.6667, 0.8333, 0.1796], ["Si", 0.5, 1.0, 0.1796], ["Si", 0.6667, 0.3333, 0.1796], ["Si", 0.8333, 0.6667, 0.1796], ["Si", 0.8333, 0.1667, 0.1796], ["C", 0.1667, 0.6667, 0.1909], ["C", 0.3333, 0.0, 0.1909], ["C", 0.1667, 0.1667, 0.1909], ["C", 0.3333, 0.5, 0.1909], ["C", 0.5, 0.8333, 0.1909], ["C", 0.5, 0.3333, 0.1909], ["C", 0.6667, 0.6667, 0.1909], ["C", 0.8333, 0.0, 0.1909], ["C", 0.6667, 0.1667, 0.1909], ["C", 0.8333, 0.5, 0.1909], ["C", 0.0, 0.8333, 0.1909], ["C", 0.0, 0.3333, 0.1909], ["H", 0.1667, 0.6667, 0.2099], ["H", 0.3333, 0.0, 0.2099], ["H", 0.1667, 0.1667, 0.2099], ["H", 0.3333, 0.5, 0.2099], ["H", 0.5, 0.8333, 0.2099], ["H", 0.5, 0.3333, 0.2099], ["H", 0.6667, 0.6667, 0.2099], ["H", 0.8333, 0.0, 0.2099], ["H", 0.6667, 0.1667, 0.2099], ["H", 0.8333, 0.5, 0.2099], ["H", 0.0, 0.8333, 0.2099], ["H", 0.0, 0.3333, 0.2099], ["Ca", 0.2334, 0.4414, 0.8969], ["Ca", 0.6775, 0.7539, 0.6858], ["O", 0.1209, 0.602, 0.7107], ["O", 0.0106, 0.5231, 0.5175], ["O", 0.3186, 0.169, 0.5199], ["O", 0.4885, 0.6466, 0.5676], ["Ca", 0.94, 0.84, 0.5914], ["O", 0.6642, 0.8558, 0.9694], ["O", 0.5689, 0.8445, 0.7091], ["O", 0.6905, 0.092, 0.7741], ["O", 0.7262, 0.754, 0.6166], ["O", 0.0171, 0.6021, 0.9174], ["Ca", 0.5005, 0.2909, 0.6432], ["Ca", 0.1598, 0.5595, 0.9462], ["Ca", 0.1527, 0.9555, 0.948], ["O", 0.8995, 0.3453, 0.8012], ["O", 0.0596, 0.7665, 0.6178], ["Ca", 0.2787, 0.8641, 0.5912], ["Ca", 0.3638, 0.3941, 0.5442], ["Ca", 0.0173, 0.3721, 0.6998], ["O", 0.3428, 0.6529, 0.9164], ["Ca", 0.8115, 0.9632, 0.6399], ["O", 0.6653, 0.3041, 0.5175], ["Ca", 0.5137, 0.171, 0.9458], ["O", 0.8204, 0.3048, 0.5691], ["O", 0.044, 0.4114, 0.6161], ["Ca", 0.9525, 0.198, 0.955], ["Ca", 0.4248, 0.7762, 0.5405], ["Ca", 0.0229, 0.3778, 0.5422], ["O", 0.5218, 0.0216, 0.9716], ["Ca", 0.4857, 0.643, 0.6391], ["O", 0.9347, 0.5259, 0.6614], ["Ca", 0.0281, 0.6996, 0.5421], ["Ca", 0.1659, 0.3349, 0.6411], ["O", 0.0014, 0.0196, 0.9691], ["O", 0.6089, 0.8707, 0.6588], ["O", 0.2825, 0.534, 0.6641], ["Mg", 0.3019, 0.0678, 0.9007], ["O", 0.9763, 0.4585, 0.9714], ["Ca", 0.1542, 0.6365, 0.6411], ["O", 0.8376, 0.6706, 0.9698], ["O", 0.4781, 0.9879, 0.5178], ["O", 0.0575, 0.3379, 0.9238], ["O", 0.5953, 0.1531, 0.6575], ["Ca", 0.2057, 0.9643, 0.6449], ["O", 0.4907, 0.9681, 0.5669], ["O", 0.2325, 0.8185, 0.6687], ["O", 0.152, 0.6295, 0.5686], ["O", 0.2477, 0.1903, 0.659], ["O", 0.1647, 0.2861, 0.7059], ["Ca", 0.3013, 0.208, 0.5917], ["Ca", 0.9327, 0.5214, 0.5926], ["O", 0.1827, 0.9824, 0.5664], ["Ca", 0.6076, 0.4105, 0.8984], ["O", 0.1773, 0.3435, 0.519], ["O", 0.5272, 0.5118, 0.5184], ["Ca", 0.825, 0.308, 0.6419], ["Ca", 0.0235, 0.6975, 0.689], ["Ca", 0.6861, 0.0708, 0.6852], ["O", 0.3859, 0.0847, 0.6159], ["Mg", 0.9466, 0.4065, 0.9028], ["Ca", 0.0797, 0.1017, 0.5453], ["Ca", 0.6747, 0.1298, 0.5394], ["O", 0.8632, 0.1783, 0.5184], ["Ca", 0.253, 0.7874, 0.8988], ["Ca", 0.8135, 0.6284, 0.6432], ["O", 0.1601, 0.3393, 0.9717], ["Ca", 0.0523, 0.0923, 0.6848], ["Ca", 0.3235, 0.3414, 0.9482], ["O", 0.5007, 0.3293, 0.5701], ["Ca", 0.3579, 0.3956, 0.6851], ["Ca", 0.6874, 0.165, 0.8099], ["O", 0.6694, 0.333, 0.9707], ["O", 0.9107, 0.8479, 0.6717], ["Ca", 0.7693, 0.796, 0.5408], ["O", 0.6298, 0.834, 0.5177], ["O", 0.7092, 0.416, 0.6175], ["O", 0.0992, 0.9157, 0.9074], ["O", 0.5842, 0.539, 0.6662], ["O", 0.34, 0.6615, 0.9715], ["O", 0.833, 0.6576, 0.5182], ["Ca", 0.6843, 0.462, 0.542], ["O", 0.1683, 0.804, 0.9704], ["O", 0.3849, 0.2767, 0.9122], ["Ca", 0.6175, 0.1094, 0.8804], ["O", 0.3965, 0.7748, 0.6169], ["Mg", 0.528, 0.9746, 0.6366], ["O", 0.1912, 0.8436, 0.5177], ["O", 0.9628, 0.9577, 0.5175], ["O", 0.0724, 0.4522, 0.8743], ["O", 0.5011, 0.4977, 0.97], ["Ca", 0.8338, 0.4986, 0.9472], ["Ca", 0.6442, 0.9925, 0.7398], ["O", 0.3763, 0.4231, 0.6158], ["O", 0.1571, 0.2977, 0.5713], ["Ca", 0.8816, 0.2873, 0.763], ["Mg", 0.9411, 0.727, 0.909], ["O", 0.8306, 0.6411, 0.5698], ["O", 0.9244, 0.1766, 0.6636], ["O", 0.3883, 0.0044, 0.8766], ["O", 0.3287, 0.1631, 0.9693], ["O", 0.8079, 0.1921, 0.7217], ["Ca", 0.6033, 0.5361, 0.5934], ["Ca", 0.4562, 0.8412, 0.9472], ["Mg", 0.3253, 0.0141, 0.5375], ["Ca", 0.6016, 0.2001, 0.5918], ["Ca", 0.6113, 0.8651, 0.5901], ["Ca", 0.6691, 0.6829, 0.9497], ["O", 0.3667, 0.9702, 0.9263], ["O", 0.7387, 0.2078, 0.8483], ["Ca", 0.2682, 0.5301, 0.5903], ["Ca", 0.3333, 0.7216, 0.6924], ["Ca", 0.9561, 0.3773, 0.8401], ["O", 0.8616, 0.9778, 0.5718], ["Ca", 0.921, 0.1987, 0.59], ["O", 0.7395, 0.613, 0.9165], ["O", 0.7151, 0.0752, 0.6146], ["O", 0.726, 0.2996, 0.9091]]}, "definitions": "The barrier for holes is the channel's valence edge less the insulator's, and that for electrons is the insulator's conduction edge less the channel's. By our own rule, the glass's valence edge passes over one filled level for every 20 anions, which in oxides usually puts it 0.2 to 0.7 eV under the highest, and with nitrogen can put it further. Its conduction edge passes over up to as many empty levels that are spread over fewer than ten atoms.", "run_times": ["r²SCAN and HSE06 on the channel's crystal (8 atoms): 8 s on 16 vCPUs (Intel Xeon).", "melt, quench and vibrations of the glass with PET-MAD, 6 runs (114 atoms): 2,491 to 3,576 s each on 4 vCPUs (AMD EPYC).", "r²SCAN relaxation of the glass in the DFT code, 6 runs (114 atoms): 143 to 1,750 s each on 16 vCPUs (AMD EPYC, Intel Xeon).", "levels of the glass in the DFT code, once with HSE06 and twice with dielectric-dependent PBE0, 6 runs (114 atoms): 460 to 734 s each on 16 vCPUs (AMD EPYC, Intel Xeon).", "melt and quench of the insulator on the channel with PET-MAD, 10 runs (286 atoms): 1,322 to 2,205 s each on 16 vCPUs (AMD EPYC).", "r²SCAN relaxation of the stack in the DFT code, 10 runs (382 atoms): 250 to 1,157 s each on 16 vCPUs (AMD EPYC, Intel Xeon)."]}